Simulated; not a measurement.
{"formula": "Y5V2O12", "space_group": "P-1", "property": "Raman spectrum", "method": {"name": "harmonic modes at Γ, from force constants by displacements in r²SCAN+U, and Raman tensors by perturbation theory in PBEsol, with Placzek's formula for a powder's areas at 532 nm and 300 K, off resonance", "program": "The DFT code, with our own scripts for the modes, their symmetries and their areas", "known_error": "In our tests on 11 magnets with a gap, ten of them with a U, half of 62 measured Raman lines were met within 1.2%, and nine in ten within 3.8%; none of those crystals had an imaginary mode at Γ."}, "notes": ["Strongest means of largest area. Widths aren't calculated, and a narrow line may stand taller.", "At third order the DFT code takes a magnet only in a GGA without a U, whose gap is usually far too narrow, and the response may then be several times too large. So the lines' areas, the permittivity and any longitudinal frequency are unsettled, and nothing that rests on them counts as a value.", "Only a few kinds of bond are examined in naming a mode's motion, so it may also stretch others.", "Scattering by magnons is left out.", "Wavevectors q are in the reciprocal axes of the conventional cell.", "The remaining notes are on the crystal's structure and ground state.", "r²SCAN+U can choose the wrong magnetic order, or give one to a crystal that really has none.", "A U can give moments to a compound with one d electron that really has none, as it does the metal SrVO₃, and VO₂, whose ions really pair."], "caution": "Some of these results are doubtful; see the notes after them.", "values": {"lines_allowed_by_symmetry": 27, "strongest_line_cm-1": null, "strongest_line_percent_of_area": null, "strongest_line_efficiency_1e-9_per_cm_per_sr": null, "total_efficiency_1e-9_per_cm_per_sr": null, "lines": [{"frequency_cm-1": 134, "symmetry": "Ag", "area_percent_of_strongest": null, "kinetic_energy_and_motion": "Y 50%, V 43%"}, {"frequency_cm-1": 143, "symmetry": "Ag", "area_percent_of_strongest": null, "kinetic_energy_and_motion": "Y 90%"}, {"frequency_cm-1": 161, "symmetry": "Ag", "area_percent_of_strongest": null, "kinetic_energy_and_motion": "Y 60%, V 32%"}, {"frequency_cm-1": 179, "symmetry": "Ag", "area_percent_of_strongest": null, "kinetic_energy_and_motion": "Y 94%"}, {"frequency_cm-1": 199, "symmetry": "Ag", "area_percent_of_strongest": null, "kinetic_energy_and_motion": "Y 77%, V 16%"}, {"frequency_cm-1": 214, "symmetry": "Ag", "area_percent_of_strongest": null, "kinetic_energy_and_motion": "Y 70%, O 17%"}, {"frequency_cm-1": 231, "symmetry": "Ag", "area_percent_of_strongest": null, "kinetic_energy_and_motion": "O 63%, Y 34%"}, {"frequency_cm-1": 251, "symmetry": "Ag", "area_percent_of_strongest": null, "kinetic_energy_and_motion": "O 82%"}, {"frequency_cm-1": 265, "symmetry": "Ag", "area_percent_of_strongest": null, "kinetic_energy_and_motion": "Y 53%, O 42%"}, {"frequency_cm-1": 308, "symmetry": "Ag", "area_percent_of_strongest": null, "kinetic_energy_and_motion": "O 73%, V 18%"}, {"frequency_cm-1": 324, "symmetry": "Ag", "area_percent_of_strongest": null, "kinetic_energy_and_motion": "O 54%, V 37%"}, {"frequency_cm-1": 333, "symmetry": "Ag", "area_percent_of_strongest": null, "kinetic_energy_and_motion": "O 75%, V 17%"}, {"frequency_cm-1": 365, "symmetry": "Ag", "area_percent_of_strongest": null, "kinetic_energy_and_motion": "O 82%"}, {"frequency_cm-1": 373, "symmetry": "Ag", "area_percent_of_strongest": null, "kinetic_energy_and_motion": "O 86%"}, {"frequency_cm-1": 383, "symmetry": "Ag", "area_percent_of_strongest": null, "kinetic_energy_and_motion": "O 89%"}, {"frequency_cm-1": 390, "symmetry": "Ag", "area_percent_of_strongest": null, "kinetic_energy_and_motion": "O 98%"}, {"frequency_cm-1": 398, "symmetry": "Ag", "area_percent_of_strongest": null, "kinetic_energy_and_motion": "O 90%"}, {"frequency_cm-1": 417, "symmetry": "Ag", "area_percent_of_strongest": null, "kinetic_energy_and_motion": "O 98%"}, {"frequency_cm-1": 466, "symmetry": "Ag", "area_percent_of_strongest": null, "kinetic_energy_and_motion": "O 98%"}, {"frequency_cm-1": 478, "symmetry": "Ag", "area_percent_of_strongest": null, "kinetic_energy_and_motion": "O 98%"}, {"frequency_cm-1": 514, "symmetry": "Ag", "area_percent_of_strongest": null, "kinetic_energy_and_motion": "O 85%"}, {"frequency_cm-1": 522, "symmetry": "Ag", "area_percent_of_strongest": null, "kinetic_energy_and_motion": "O 98%"}, {"frequency_cm-1": 556, "symmetry": "Ag", "area_percent_of_strongest": null, "kinetic_energy_and_motion": "O 91%"}, {"frequency_cm-1": 569, "symmetry": "Ag", "area_percent_of_strongest": null, "kinetic_energy_and_motion": "O 80%, V 18%; stretches V–O"}, {"frequency_cm-1": 591, "symmetry": "Ag", "area_percent_of_strongest": null, "kinetic_energy_and_motion": "O 86%; stretches V–O"}, {"frequency_cm-1": 693, "symmetry": "Ag", "area_percent_of_strongest": null, "kinetic_energy_and_motion": "O 85%; stretches V–O"}, {"frequency_cm-1": 752, "symmetry": "Ag", "area_percent_of_strongest": null, "kinetic_energy_and_motion": "O 98%; stretches V–O"}], "optical_modes_by_where_symmetry_allows_them": {"Raman": "27Ag", "infrared": "27Au"}, "mean_electronic_permittivity_in_PBEsol": null}, "structure": {"cell": {"a": 5.757, "b": 6.701, "c": 7.269, "alpha": 105.66, "beta": 90.28, "gamma": 115.27}, "sites": [["Y", "1a", 0, 0, 0], ["Y", "2i", 0.3083, 0.6127, 0.1416], ["Y", "2i", 0.3075, 0.6197, 0.6693], ["V", "2i", 0.2328, 0.0003, 0.4783], ["O", "2i", 0.0036, 0.0021, 0.6847], ["O", "2i", 0.095, 0.6911, 0.9218], ["O", "2i", 0.1015, 0.6855, 0.4249], ["O", "2i", 0.4044, 0.3067, 0.076], ["O", "2i", 0.4157, 0.3159, 0.5802], ["O", "2i", 0.4857, 0.9999, 0.3182]], "relaxed_in": "r²SCAN+U (U = 1 eV on V)", "starting_structure": "a calculated one from the Alexandria database"}, "ground_state": {"method": "r²SCAN+U", "program": "dft", "energy_above_hull_meV_per_atom": 10, "magnetic_order": "antiferromagnetic"}, "notes_on_the_results": {"notes": ["By the unsettled areas, the line of largest area, at 514 cm⁻¹ and of symmetry Ag, has an efficiency of 55855 × 10⁻⁹ per cm and steradian, and 21% of the area of all the lines. Together, they have 271689 × 10⁻⁹ per cm and steradian.", "The line at 134 cm⁻¹ is 97% as strong as the strongest, so a small error could make them change places.", "In the vibration at 514 cm⁻¹, with the largest move of an atom taken as 0.1 Å, the first-order changes of length include −0.02 to +0.08 Å for V–O (1.79 to 2.00 Å long, and changing most at 2.00) and −0.08 to +0.06 Å for Y–O (2.27 to 2.42 Å long, and changing most at 2.30).", "For the three strongest lines by the unsettled areas, the sites with at least 15% of the kinetic energy are: O1 (30%) and O5 (16%) in the Ag line at 514 cm⁻¹; Y3 (44%) and V (43%) in the Ag line at 134 cm⁻¹; O4 (36%), O3 (18%) and O6 (17%) in the Ag line at 373 cm⁻¹. An element's sites are numbered in the structure's order.", "With a least direct gap of only 0.66 eV in PBEsol, the Raman strengths are rough, and in our test a gap of 1.2 eV gave ZnO the wrong strongest line. They grow fast as a gap narrows, so any error in the gap shows in them, and a laser of 2.33 eV that is near the real gap, or above it, gives other strengths, by resonance.", "An imaginary frequency means that in r²SCAN+U the crystal would distort along that vibration. Moving the atoms along the vibration at 304i cm⁻¹ would lower the space group to P1.", "An imaginary mode, Au at 304i cm⁻¹, isn't Raman-active, and so isn't among the lines.", "Its harmonic spectrum, by frozen waves, has a mode of 330i cm⁻¹ at q = (1/2, 0, 0), so the crystal may distort at 0 K, and all of this is for the undistorted structure.", "The remaining notes are on the crystal's structure and ground state.", "The crystal's relaxation began in space group C2/m with 19 atoms in the primitive cell, and didn't keep that symmetry.", "The pattern of the opposed spins is in doubt, since the order that was lowest in rougher runs seems to lack a change of structure by which the ground state gained."]}, "run_times": {"this_property": ["r²SCAN+U finite-difference Γ-point phonons with their ground state (38 atoms, 60 k-points, spin-polarised): 87 min on 16 vCPUs (AMD EPYC).", "PBEsol single point, 2 runs (38 atoms, spin-polarised): 17 s (24 k-points) and 37 s (80 k-points) on 16 vCPUs (AMD EPYC).", "PBEsol DFPT Raman tensors and χ⁽²⁾ with their ground state (38 atoms, 36 k-points, 288-point k-mesh for the field's response in a reduced basis, spin-polarised): 3.9 h on 32 vCPUs (Intel Xeon).", "PBEsol single point with band energies, 3 runs (38 atoms, 80 k-points, spin-polarised): from 39 s (bands at 15 k-points) to 83 s (bands at 156 k-points) on 16 vCPUs (AMD EPYC), summing to 2.9 min.", "Together these used 150 vCPU-hours."]}}